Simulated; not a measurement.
{"series": "Capture at the levels of F_O in quartz-type GeO₂", "what_changes": "the charge", "about": "These values are gathered from the members' own records, and the series may have further members that aren't given here. A pair of members is compared in the methods that have both. The methods disagree on it if two put it in opposite orders, each by more than any stated margin, and it's otherwise too close to tell if one is within that margin. Signs are counted likewise. A percentage is null where the mean size is within the margin. Agreement between methods doesn't show that they're right.", "quantities": [{"quantity": "the level above the valence band, in eV", "methods_and_checks": ["DFT, in supercells of 120 to 224 sites, with the screened hybrid HSE06, r²SCAN with 1/ε∞ of exact exchange (DD-r²SCAN), the middle-range hybrid HISS and plain r²SCAN. Each has its own band edges and its own curves, along the line between the two charges' minima. A small v is a vacancy. HSE06's levels passed their lab check, missing 55 measured ones, mostly in Si, Ge and GaN, by 0.13 eV on average (10% of the gap), while HISS's and r²SCAN's failed it. HSE06's differences within a host missed by 0.14 eV, nearly their own mean size, its only three in oxides were about 0.4 eV too shallow, and no gate oxide or silicon nitride was checked."], "members": [{"member": "(+1/0)", "note": "0 is never the stable charge. Its own record has further notes.", "HSE06": 4.72, "DD-r²SCAN": 5.98, "HISS": 5.55, "r²SCAN": 3.69}, {"member": "(0/-1)", "note": "0 is never the stable charge. Its own record has further notes. In F_O(-1), F has left its site.", "HSE06": 3.8, "DD-r²SCAN": 5.12, "HISS": 4.54, "r²SCAN": 2.87}], "agreement": {"margin": 0.03, "all methods": {"on_each_member's_sign": {"agree": 2, "disagree": 0}, "on_each_pair's_order": {"disagree": 0}}, "DD-r²SCAN against HSE06": {"on_each_member's_sign": {"agree": 2, "disagree": 0}, "on_each_pair's_order": {"disagree": 0}, "mean_difference": 1.29, "mean_absolute_difference_as_percent_of_the_mean_size": 30.3, "mean_absolute_difference_in_changes_between_members_as_percent_of_their_mean_size": 6.5}, "HISS against HSE06": {"on_each_member's_sign": {"agree": 2, "disagree": 0}, "on_each_pair's_order": {"disagree": 0}, "mean_difference": 0.785, "mean_absolute_difference_as_percent_of_the_mean_size": 18.4, "mean_absolute_difference_in_changes_between_members_as_percent_of_their_mean_size": 9.8}, "r²SCAN against HSE06": {"on_each_member's_sign": {"agree": 2, "disagree": 0}, "on_each_pair's_order": {"disagree": 0}, "mean_difference": -0.98, "mean_absolute_difference_as_percent_of_the_mean_size": 23.0, "mean_absolute_difference_in_changes_between_members_as_percent_of_their_mean_size": 10.9}}}, {"quantity": "the mean of the two charges' relaxation energies, in eV", "methods_and_checks": ["DFT, in supercells of 120 to 224 sites, with the screened hybrid HSE06, r²SCAN with 1/ε∞ of exact exchange (DD-r²SCAN), the middle-range hybrid HISS and plain r²SCAN. Each has its own band edges and its own curves, along the line between the two charges' minima. A small v is a vacancy. These missed their lab check: 20 in HSE06, mostly in GaN, were too large by 0.17 eV on average (53% of their mean), as an offset and not a factor, though changes within a host were good to 28%."], "members": [{"member": "(+1/0)", "note": "0 is never the stable charge. Its own record has further notes. HSE06's, DD-r²SCAN's, HISS's and r²SCAN's rest on an extended curve.", "DD-r²SCAN": 2.53, "HISS": 2.45}, {"member": "(0/-1)", "note": "0 is never the stable charge. Its own record has further notes. In F_O(-1), F has left its site.", "HSE06": 2.27, "DD-r²SCAN": 2.58, "HISS": 2.6, "r²SCAN": 2.01}]}, {"quantity": "the classical barrier to capturing an electron, in eV, where the level is in the gap and the curves give one under 2.5", "methods_and_checks": ["DFT, in supercells of 120 to 224 sites, with the screened hybrid HSE06, r²SCAN with 1/ε∞ of exact exchange (DD-r²SCAN), the middle-range hybrid HISS and plain r²SCAN. Each has its own band edges and its own curves, along the line between the two charges' minima. A small v is a vacancy. These missed their lab check: half of 16 in HSE06 were 0.12 to 2.3 eV where the measured activation energy is under 0.09, so a high one doesn't show that the real capture is slow."], "members": [{"member": "(+1/0)", "note": "0 is never the stable charge. Its own record has further notes. HSE06's, DD-r²SCAN's, HISS's and r²SCAN's rest on an extended curve.", "DD-r²SCAN": 0.04}, {"member": "(0/-1)", "note": "0 is never the stable charge. Its own record has further notes. In F_O(-1), F has left its site.", "DD-r²SCAN": 0.02, "HISS": 0.02}]}, {"quantity": "the classical barrier to capturing a hole, in eV, where the level is in the gap and the curves give one under 2.5", "methods_and_checks": ["DFT, in supercells of 120 to 224 sites, with the screened hybrid HSE06, r²SCAN with 1/ε∞ of exact exchange (DD-r²SCAN), the middle-range hybrid HISS and plain r²SCAN. Each has its own band edges and its own curves, along the line between the two charges' minima. A small v is a vacancy. These missed their lab check: half of 16 in HSE06 were 0.12 to 2.3 eV where the measured activation energy is under 0.09, so a high one doesn't show that the real capture is slow."], "members": [{"member": "(+1/0)", "note": "0 is never the stable charge. Its own record has further notes."}, {"member": "(0/-1)", "note": "0 is never the stable charge. Its own record has further notes. In F_O(-1), F has left its site. DD-r²SCAN's and HISS's rest on an extended curve. In HSE06, DD-r²SCAN and r²SCAN the carrier moves to other atoms on the way to the valence band, and the curves follow it."}]}]}